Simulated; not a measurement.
{"material": "amorphous Zr₅₃Ta₃₅Y₁₂ oxide", "nominal_atomic_percent": {"O": 67.9, "Ta": 11.24, "Y": 3.85, "Zr": 17.01}, "how_its_cells_were_made": "The learned potential PET-MAD-S 1.6 cooled 6 melts of about 100 atoms (starting temperature 3800 to 4500 K) at 83 to 99 K/ps, with its pressure corrected to DFT's, to 45% of their starting temperature, and then to 300 K in a few ps. VASP, in r²SCAN+rVV10 without spin, then relaxed each glass's atoms and volume at 0 K. Springs kept the hot anions from pairing. So fast a quench leaves more disorder than a real glass has, and the composition may really crystallise or unmix.", "cell": "Number 1 of 6. One cell's values scatter about the glass's.", "atoms_in_the_cell": {"O": 70, "Ta": 12, "Y": 4, "Zr": 17}, "structure": {"method": "A learned potential's quench, last relaxed in r²SCAN+rVV10 by our DFT code.", "cubic_cell_side_angstrom": 11.1, "positions_angstrom": {"O": [[6.57, 2.95, 8.86], [3.02, 8.08, 4.72], [9.89, 6.6, 2.79], [3.06, 4.94, 4.87], [4.96, 5.59, 0.78], [0.94, 3.57, 8.46], [9.08, 10.13, 6.78], [4.51, 0.27, 1.51], [6.83, 7.86, 0.6], [2.92, 2.4, 1.16], [2.32, 5.41, 1.8], [3.48, 8.65, 1.06], [9.58, 3.82, 3.66], [4.79, 0.46, 7.72], [8.07, 0.65, 9.02], [1.86, 5.02, 10.45], [7.02, 10.97, 0.58], [0.55, 1.92, 3.8], [3.35, 2.37, 4.04], [4.46, 5.61, 7.39], [9.17, 4.6, 6.18], [5.12, 1.61, 10.3], [10.93, 0.33, 8.71], [9.32, 8.14, 4.9], [0.61, 4.97, 6.18], [0.98, 7.63, 10.67], [1.96, 9.85, 10.13], [0.02, 2.47, 6.23], [1.89, 10.89, 1.41], [10.49, 4.4, 0.82], [0.91, 8.99, 6.7], [10.29, 1.57, 1.27], [0.86, 4.7, 3.69], [10.44, 8.69, 8.8], [10.97, 9.54, 1.68], [10.26, 5.94, 8.68], [5.23, 3.39, 1.7], [8.05, 7.45, 7.41], [5.84, 1.11, 3.62], [6.65, 4.95, 6.51], [6.14, 7.61, 5.85], [7.55, 5.1, 1.45], [4.46, 6.64, 3.24], [7.72, 2.69, 0.19], [7.0, 6.78, 3.22], [3.19, 9.29, 7.56], [7.05, 9.88, 4.72], [2.68, 1.61, 9.01], [5.6, 2.59, 6.5], [0.97, 9.78, 4.07], [5.75, 4.28, 4.04], [3.12, 3.34, 6.97], [8.76, 8.83, 2.47], [4.24, 10.13, 5.21], [9.24, 3.21, 8.36], [5.3, 7.81, 8.65], [8.25, 1.88, 3.0], [6.52, 9.82, 7.22], [4.82, 10.14, 10.04], [4.17, 4.09, 9.66], [8.08, 1.69, 5.92], [1.12, 7.57, 2.17], [2.08, 6.73, 8.24], [9.76, 11.09, 3.74], [8.24, 9.22, 9.65], [1.96, 0.46, 6.24], [5.76, 9.36, 2.69], [0.52, 7.16, 4.52], [7.19, 5.92, 9.16], [9.45, 6.87, 0.21]], "Ta": [[10.67, 8.47, 3.37], [6.21, 6.53, 7.57], [4.9, 9.66, 8.23], [9.37, 10.35, 8.6], [5.81, 5.4, 2.56], [6.96, 1.24, 10.41], [2.2, 9.74, 5.62], [7.95, 8.79, 5.99], [1.64, 9.03, 0.79], [8.21, 7.18, 1.72], [4.47, 1.85, 2.58], [10.51, 4.42, 7.65]], "Y": [[7.66, 10.88, 2.79], [3.13, 0.6, 10.89], [5.91, 0.48, 5.75], [6.43, 4.47, 10.6]], "Zr": [[9.16, 3.2, 1.67], [7.68, 3.26, 7.1], [3.35, 4.25, 0.55], [1.39, 8.49, 8.63], [1.64, 3.3, 4.92], [4.54, 2.33, 8.34], [9.59, 1.9, 4.56], [4.73, 4.29, 5.77], [1.11, 1.53, 7.75], [2.3, 6.38, 3.67], [8.91, 7.32, 9.42], [5.38, 9.32, 0.79], [10.32, 5.49, 4.61], [5.04, 8.45, 4.29], [0.28, 0.45, 2.44], [2.6, 4.9, 8.49], [0.56, 5.93, 0.71]]}}, "density": {"method": "The volume that VASP's r²SCAN+rVV10 gave after the learned potential's quench.", "known_error": "It was 4% from the measured density (root mean square) in 45 oxide glasses and dense films.", "g_per_cm3": 6.31}, "thermal_conductivity": {"method": "Calculated by the harmonic theory of Allen and Feldman, in r²SCAN+rVV10 without spin, by our plane-wave PAW DFT code. That relaxed the cell's atoms again at its volume, to 0.003 eV/Å, and found its force constants by perturbation theory, at 500 eV and Γ. They were interpolated to 4×4×4 wavevectors, with the long-ranged forces of the Born charges. A mode's diffusivity sums its couplings to the others by the heat flux, and we gave that sum's delta function a Gaussian's standard deviation of 1.1 meV, which is four spacings of the lower half of the modes. The modes have Bose–Einstein statistics, and the structure is frozen at every temperature. Anharmonicity, the long free paths of sound waves, any electrons' heat and a film's interfaces are left out.", "known_error": "It usually reads low, and it failed its check on films. For about 55 bulk oxide glasses at room temperature, it gave a median 0.8 of the measured value, and 0.65 to 1.1 for eight in ten. About a quarter of those were measured as diffusivities, which we multiplied by our own heat capacities. For 19 oxide and nitride films the median was 0.8 too, but that range was 0.5 to 1.6, and it predicted the changes between one laboratory's films no better than assuming none. In–Zn and In–Ga–Zn oxides read 0.45 to 0.75, and no oxide of Hf or Zr could be checked. Other temperatures are nearly unchecked, and the cold values can be much lower still, as Si₃N₄'s was at 100 K.", "at_300_k_w_per_m_k": 0.817, "along_x_y_and_z_at_300_k_w_per_m_k": [0.842, 0.834, 0.775], "by_temperature_w_per_m_k": {"100 K": 0.398, "150 K": 0.556, "200 K": 0.672, "250 K": 0.757, "300 K": 0.817, "400 K": 0.893, "500 K": 0.935, "600 K": 0.961}}, "dielectric_response": {"method": "Perturbation theory in r²SCAN+rVV10 by our DFT code, on a shifted 2×2×2 mesh, with the ions' part from the harmonic modes at Γ. One soft mode can dominate that part in a cell.", "known_error": "These weren't themselves checked against measurements. In 356 oxide cells both constants were a median 2% above those of a method in VASP, whose static constant erred by about 25% against measured oxides. That one was 1.6 to 1.8 times too high for five of nine films with much La or Zr, and only 0.4 to 0.6 of the four highest measured constants, those of Nb₂O₅, SrTa₂O₆, LaLuO₃ and a bismuth borate.", "electronic_dielectric_constant": 4.37, "static_dielectric_constant": 18.2, "mean_born_charges_e": {"O": -2.5, "Ta": 5.86, "Y": 4.08, "Zr": 5.19}}, "run_times": ["r²SCAN+rVV10 relaxation, perturbation theory with a field and Allen–Feldman sums in our DFT code (103 atoms): 616 s on 16 vCPUs (AMD EPYC)."]}